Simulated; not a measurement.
{"formula": "Rb2AgBiF6", "space_group": "P2_1/c", "property": "band gap", "method": {"name": "HSE06, without phonons or spin–orbit coupling, but for the values that name the coupling", "program": "dft", "known_error": "In our tests on 56 compounds of Tl, Pb or Bi, HSE06 without spin–orbit coupling missed the measured gap by 0.5 eV on average, and was usually too wide."}, "notes": ["HSE06's band edges were sought on its k-mesh, at points where the ground state's bands lie at or near their edges, and where its own levels pointed to a narrower gap. So a place that symmetry doesn't fix is usually taken from those bands, and is only rough.", "The change that spin–orbit coupling makes to the gap is from HSE06 made self-consistent with it.", "In our tests on 16 gaps under 4 eV, HSE06 with the coupling was 0.2 eV narrower than measured on average, and it can be 1 eV narrower in an ionic crystal.", "Coordinates of k are in the reciprocal axes of the conventional cell."], "structure": {"cell": {"a": 6.435, "b": 6.572, "c": 11.108, "beta": 124.84}, "sites": [["Rb", "4e", 0.2376, 0.0422, 0.7489], ["Ag", "2a", 0, 0, 0], ["Bi", "2d", 0.5, 0, 0.5], ["F", "4e", 0.1809, 0.1995, 0.4619], ["F", "4e", 0.258, 0.7223, 0.4558], ["F", "4e", 0.3376, 0.0275, 0.2587]], "relaxed_in": "r²SCAN", "starting_structure": "a calculated one from the Open Quantum Materials Database"}, "values": {"band_gap_eV": 4.42, "gap_type": "indirect", "valence_top_at": "Γ", "conduction_bottom_at": "zone-boundary point k = (0, 0.5, 0.5)", "least_direct_gap_eV": 4.97, "least_direct_gap_at": "near k = (0.1, 0.3, −0.27)", "band_gap_with_spin_orbit_eV": 3.9, "least_direct_gap_with_spin_orbit_eV": 4.19}, "ground_state": {"method": "r²SCAN", "program": "dft", "energy_above_hull_meV_per_atom": 37, "band_gap_eV": 3.25, "band_gap_with_spin_orbit_eV": 2.8, "magnetic_order": "none"}, "run_times": {"this_property": ["HSE06 single point with band energies, 2 runs (20 atoms): 22 s (12 k-points, bands at 2 k-points) and 57 s (18 k-points, bands at 9 k-points) on 16 vCPUs (Intel Xeon).", "HSE06+SOC single point with band energies (20 atoms, 12 k-points, bands at 2 k-points): 98 s on 32 vCPUs (Intel Xeon).", "Together these used 73 vCPU-minutes."]}}